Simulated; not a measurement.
{"series": "Guests put into the same voids of amorphous Ta₃₉Al₁₄N₄₇, in which only the guest changes", "guest": "W", "host": "amorphous Ta₃₉Al₁₄N₄₇", "what": "One extra W atom, put in turn into each cell's roomiest void and the roomiest that lies 4.5 Å or more from that, and the lowest way that was found out of the place in which it comes to rest. That can be the site of a host atom, which it has pushed away. These are single hops, often uphill or with neighbours moving too, and not a path across the film.", "method": "Plane-wave PAW DFT in our DFT code, in neutral cells at the host's own lattice, with a Gaussian smearing of 0.1 eV and no vibrational terms. r²SCAN relaxed the atoms to about 0.025 eV/Å, and ran climbing-image elastic bands to 0.06, at the one k-point (¼, ¼, ¼) and without the program's default test that a top has only one unstable direction. Its energies are single points with a search for lower electronic states, on a shifted 2×2×2 mesh, with a smooth cutoff centred on 510 eV, and are extrapolated to no smearing. PBEsol and RPBE have the same structures, scaled to the host's volume in that functional, with no relaxation or search of their own, so a very low barrier can come out negative. They start from r²SCAN's state, or for a foreign guest from V to Ni afresh, with a moment on it.", "search": "The learned potential PET-MAD-S 1.6 let the guest fall, up to six times, to any lower state that it found within 2 Å or behind a barrier under 0.3 eV. It then pulled it in up to 16 directions until it rested in a well 2 Å or more away, and relaxed up to six of those paths. r²SCAN ran up to four of the lowest. From r²SCAN's start, another learned potential then made bands to up to 32 points around the guest, and r²SCAN ran up to three of the lowest. Where r²SCAN met a lower start, both searches proposed again from there, for up to six rounds in all. r²SCAN's lowest band from the last start that moves the guest 1.8 Å or more is given, with any that ends in a well preferred. In 1 of the voids a like guest's result pointed to a much lower path or site, so its path, or its whole structure with this guest in its place, was tried too, with more rounds from any lower start. ", "definitions": "The solution energy is the cell's with the guest, less the host's and that of an atom of the guest's element. Where the host relaxed to a lower state once the guest was taken out, that state is the reference (host_settled_by_eV). The barrier is the path's top over its start, and the top over the element is the sum of those two. Any settling of the glass along the path counts in its top and end. An element's reference is its crystal, relaxed in each functional: body-centred cubic W. A rate is (kT/h) exp(−barrier/kT), with that prefactor assumed, for a guest that is already at the start. It ignores the hop back, and so is no rate of diffusion. Neighbours lie within 0.45 Å of the sum of the two covalent radii. Charges and volumes are Bader's, and are null where the program warned of unstable basins at or beside the guest, and for Be, whose charges proved erratic. Moments are Hirshfeld's, and in a host that is otherwise no magnet a small one on the cell alone may be an artefact. atoms_near lists those within 3.6 Å of the guest, by their x, y and z from it in Å. band is at the one k-point, and gives each image's distance of the guest from its start in Å, and its energy in eV. Of the other bands, an unfinished one was usually stopped as too high, so its top is no saddle, and one to no well ends under 0.05 eV below its top. band's_warnings are the program's own codes. estimated_change_at_a_relaxed_volume_eV comes from the pressures and the bulk modulus, and isn't included in any value.", "lab_check": "This missed its check. It rests on three loose measurements of Cu's activation energy, with a mark of 25% on average. The last probably includes the energy of solution, and our mean top over the element is 58% under it. We found no value that we could use for amorphous Ta–N, Ta–Si–N, Ti–Si–N, W–N or a carbide. In 32 scored cases in metallic glasses the same barrier was on average 53% off, and too low in all. So these single hops' barriers and rates shouldn't be taken for those of long-range diffusion. No solution energy was checked.", "known_errors": "Sites differ, so in nitrides and carbides a case's mean solution energy has a standard error of about 0.24 eV (34% of its typical size), and its mean barrier one of 0.23 eV (18%). In other hosts those are 0.16 eV (26%) and 0.18 eV (16%). A missed path leaves a barrier too high, and a missed site leaves a solution energy too high and usually its barrier too low. A settling of the glass that no run exposed counts as binding, and leaves a solution energy too low. The later rounds of the search lowered the first round's top by over 0.1 eV in 161 of 791 voids. In 5% of hops the motion across the top is chiefly the host's, so the barrier of the guest's own step may differ. In 15 cases, a search twice as hard from another seed moved 90 solution energies by a mean of 0.24 eV (31% of their mean size): 22 down and 14 up by over 0.1 eV, and at worst by 2.0. It moved 88 barriers by a mean of 0.29 eV (22% of their mean size): 22 down and 24 up by over 0.1 eV, and at worst by 2.5. It moved those 15 cases' mean barriers by a mean of 0.16 eV (12% of their mean size). Going from the one k-point to the mesh moved 1309 barriers of voids and vacancies by a mean of 0.05 eV (5% of their mean size), and a 3×3×3 mesh then moved 16 voids' barriers by a mean of 0.02 eV (1% of their mean size). VASP's r²SCAN, on the same structures, differed from 23 barriers by a mean of 0.005 eV (0.5% of their mean size). The test of a top's order left 13 voids' barriers unchanged, 12 of them in metallic glasses. Three more, in trial cells of nitrides, gave no comparison, as the repeat found a lower start. No larger cell was tried.", "the_host": {"cells": "3 periodic cells with no surface, chosen from four or five for a low energy and no strong Bragg peak, though so small a cell can be partly ordered or demixed. Learned potentials quenched them from the melt (NEP89, under 1 GPa, at about 500 and 600 K/ps; PET-MAD-S 1.6 at about 200 K/ps), with springs to keep hot anions from pairing. The learned PET-MAD-S 1.6 annealed each briefly and kept whichever of 430 or more local disturbances, swaps of unlike atoms among them, lowered it, and r²SCAN relaxed it to about zero stress. Such a glass can still settle further, and a deposited film can be more porous, less pure or crystalline.", "atoms_in_a_cell": {"Al": 16, "N": 52, "Ta": 44}, "in_r²SCAN_without_spin": {"density_g_cm3": 11.05, "one_cell's_rough_bulk_modulus_GPa": 220, "states_at_the_Fermi_level_per_eV_and_atom": 0.23}}, "over_the_voids": {"solution_energy_eV": {"count": 6, "mean": {"r²SCAN": 2.51, "PBEsol": 2.1, "RPBE": 2.33}, "r²SCAN's_range": [1.44], "r²SCAN's_standard_error": 0.37, "methods'_agreement_beyond_0.05_eV": {"on_each_member's_sign": {"agree": 6, "disagree": 0}, "on_each_pair's_order": {"agree": 14, "disagree": 1}}}, "barrier_eV": {"count": 6, "mean": {"r²SCAN": 1.32, "PBEsol": 1.15, "RPBE": 1.19}, "r²SCAN's_range": [0.88, 2.24], "r²SCAN's_standard_error": 0.21, "methods'_agreement_beyond_0.05_eV": {"on_each_member's_sign": {"agree": 6, "disagree": 0}, "on_each_pair's_order": {"agree": 13, "disagree": 1, "too_close_to_tell": 1}}}, "top_over_the_element_eV": {"count": 6, "mean": {"r²SCAN": 3.83, "PBEsol": 3.24, "RPBE": 3.53}, "r²SCAN's_range": [2.39], "r²SCAN's_standard_error": 0.41, "methods'_agreement_beyond_0.05_eV": {"on_each_member's_sign": {"agree": 6, "disagree": 0}, "on_each_pair's_order": {"agree": 12, "disagree": 1, "too_close_to_tell": 2}}}}, "voids": [{"cell": 1, "solution_energy_eV": {"r²SCAN": 3.09, "PBEsol": 2.72, "RPBE": 2.72}, "barrier_eV": {"r²SCAN": 0.97, "RPBE": 1.0}, "top_over_the_element_eV": {"r²SCAN": 4.06, "PBEsol": 3.41, "RPBE": 3.72}, "end_over_start_eV": {"r²SCAN": 0.67, "PBEsol": 0.82, "RPBE": 0.7}, "log10_of_the_hop's_rate_per_s": {"100 °C": {"r²SCAN": -0.3, "PBEsol": 3.5, "RPBE": -0.6, "spread": 4.1}, "400 °C": {"r²SCAN": 5.9, "PBEsol": 8.0, "RPBE": 5.7, "spread": 2.3}}, "in_r²SCAN": {"start's_distance_from_the_void_Å": 2.1, "at_the_start": {"neighbours": {"Al": {"count": 1, "shortest_Å": 2.62, "mean_Å": 2.62}, "N": {"count": 4, "shortest_Å": 2.06, "mean_Å": 2.18}, "Ta": {"count": 8, "shortest_Å": 2.63, "mean_Å": 3.05}}, "charge_e": 0.77, "volume_Å³": 15.4, "moment_μB": 0.0, "atoms_near": "N 0.55 1.35 -1.46; N -0.54 -1.99 -0.21; N 2.09 -0.48 0.57; N -0.01 2.03 1.24; Al -0.71 2.47 -0.55; Ta -1.75 0.89 1.75; Ta 0.88 -2.14 1.31; Ta 1.29 0.68 2.32; Ta -2.07 -1.46 -1.54; Ta -2.05 -1.85 1.39; N -3.08 -0.50 0.12; Ta -0.83 0.70 -2.99; Al 3.34 -0.28 -0.84; Ta -3.10 1.32 -0.92; N -0.76 -1.50 -3.08"}, "host_atoms_displaced_over_1_Å_at_the_start": {"Ta": 2}, "rise_in_the_cell's_pressure_on_insertion_GPa": 3.48, "estimated_change_at_a_relaxed_volume_eV": {"solution_energy": -0.22, "barrier": 0.16}, "at_the_top": {"neighbours": {"Al": {"count": 2, "shortest_Å": 2.87, "mean_Å": 2.94}, "N": {"count": 4, "shortest_Å": 2.01, "mean_Å": 2.18}, "Ta": {"count": 8, "shortest_Å": 2.65, "mean_Å": 3.11}}, "charge_e": 1.01, "volume_Å³": 15.5, "moment_μB": 0.0, "atoms_near": "N 0.08 1.82 -0.85; N -0.98 -1.73 0.28; N 1.68 -0.04 1.29; N 1.69 -1.58 -1.17; Ta 0.40 -1.80 1.90; Al 2.86 -0.14 -0.22; Ta -2.53 -1.10 -0.97; Ta -1.32 1.08 -2.41; Al -1.15 2.78 0.16; Ta 0.77 1.07 2.81; Ta 0.68 -0.92 -2.89; N -1.28 -1.23 -2.62; N -0.57 2.56 2.01; N 2.32 0.70 -2.29; Ta -2.16 1.25 2.22; Ta 1.74 2.56 -1.47; Ta -2.45 -1.47 1.89"}, "moving_most_across_the_top": "the guest", "at_the_end": {"neighbours": {"Al": {"count": 1, "shortest_Å": 2.49, "mean_Å": 2.49}, "N": {"count": 5, "shortest_Å": 2.09, "mean_Å": 2.22}, "Ta": {"count": 6, "shortest_Å": 2.83, "mean_Å": 3.05}}, "charge_e": 0.93, "volume_Å³": 16.2, "moment_μB": 0.0}, "jump_Å": 2.14, "neighbours_left_behind": 6, "other_atoms_that_moved_over_1_Å": [], "band": [[0.0, 0.0], [0.0, 0.06], [0.2, 0.27], [0.8, 0.95], [1.4, 0.37], [1.5, 0.34], [1.6, 0.39], [1.9, 0.78], [2.1, 0.59]], "band's_warnings": ["neb_end_point"], "other_bands'_tops_eV": ["2.15 (unfinished)", "2.19 (unfinished)", "2.61 (unfinished)"], "moved_with_spin": false, "rise_in_the_cell's_pressure_from_start_to_top_GPa": -1.61}}, {"cell": 1, "barrier_eV": {"PBEsol": 1.2, "RPBE": 1.27}, "end_over_start_eV": {"PBEsol": 0.18, "RPBE": 0.05}, "log10_of_the_hop's_rate_per_s": {"100 °C": {"r²SCAN": -6.4, "PBEsol": -3.3, "RPBE": -4.3, "spread": 3.1}, "400 °C": {"r²SCAN": 2.4, "PBEsol": 4.2, "RPBE": 3.6, "spread": 1.8}}, "in_r²SCAN": {"start's_distance_from_the_void_Å": 1.8, "at_the_start": {"neighbours": {"Al": {"count": 6, "shortest_Å": 2.69, "mean_Å": 2.85}, "N": {"count": 6, "shortest_Å": 2.08, "mean_Å": 2.24}, "Ta": {"count": 2, "shortest_Å": 2.68, "mean_Å": 2.71}}, "charge_e": 1.23, "volume_Å³": 13.8, "moment_μB": 0.0}, "host_atoms_displaced_over_1_Å_at_the_start": {}, "rise_in_the_cell's_pressure_on_insertion_GPa": 2.16, "estimated_change_at_a_relaxed_volume_eV": {"solution_energy": -0.08, "barrier": 0.01}, "at_the_top": {"neighbours": {"Al": {"count": 6, "shortest_Å": 2.6, "mean_Å": 2.91}, "N": {"count": 4, "shortest_Å": 2.08, "mean_Å": 2.24}, "Ta": {"count": 3, "shortest_Å": 2.52, "mean_Å": 2.73}}, "charge_e": 0.35, "volume_Å³": 17.4, "moment_μB": 0.0, "atoms_near": "N 0.01 -0.19 -2.07; N 0.25 -1.03 1.82; N -1.07 1.70 -0.68; Ta 0.47 1.35 2.08; Al 0.62 1.63 -1.93; N -0.27 -2.55 -0.78; Ta 1.59 -1.62 -1.51; Al 2.14 -1.09 1.32; Al -0.73 -2.48 1.09; Al -1.95 0.73 -2.06; Ta 2.57 1.42 -0.01; Al -2.39 1.92 0.73; Al -1.27 -1.93 -2.28; N -2.70 -0.91 -1.64; N -2.51 -2.01 1.27"}, "moving_most_across_the_top": "the guest", "at_the_end": {"neighbours": {"Al": {"count": 2, "shortest_Å": 2.48, "mean_Å": 2.51}, "N": {"count": 4, "shortest_Å": 2.05, "mean_Å": 2.15}, "Ta": {"count": 7, "shortest_Å": 2.92, "mean_Å": 3.05}}, "charge_e": 0.25, "volume_Å³": 17.4, "moment_μB": 0.0}, "jump_Å": 2.82, "neighbours_left_behind": 8, "other_atoms_that_moved_over_1_Å": ["Al 2.0"], "band": [[0.0, 0.0], [0.1, 0.28], [0.7, 1.15], [1.2, 1.3], [1.6, 0.86], [1.6, 0.65], [1.7, -0.09], [2.1, 0.44], [2.5, 1.09], [2.7, 0.44], [2.8, 0.14]], "band's_warnings": ["neb_end_point"], "other_bands'_tops_eV": ["1.97 (unfinished)", "3.23 (unfinished)", "3.31 (unfinished)"], "moved_with_spin": false, "rise_in_the_cell's_pressure_from_start_to_top_GPa": -0.12}}, {"cell": 2, "doubts": ["Some of these results are doubtful; see the notes after them."], "solution_energy_eV": {"r²SCAN": 1.44, "PBEsol": 1.24, "RPBE": 1.23}, "barrier_eV": {"r²SCAN": 0.95, "PBEsol": 0.75, "RPBE": 0.91}, "top_over_the_element_eV": {"r²SCAN": 2.39, "PBEsol": 1.99, "RPBE": 2.14}, "end_over_start_eV": {"r²SCAN": 0.05, "PBEsol": 0.11, "RPBE": 0.22}, "log10_of_the_hop's_rate_per_s": {"100 °C": {"r²SCAN": 0.0, "PBEsol": 2.7, "RPBE": 0.6, "spread": 2.7}, "400 °C": {"r²SCAN": 6.0, "PBEsol": 7.5, "RPBE": 6.3, "spread": 1.5}}, "in_r²SCAN": {"start's_distance_from_the_void_Å": 2.6, "at_the_start": {"neighbours": {"Al": {"count": 1, "shortest_Å": 2.43, "mean_Å": 2.43}, "N": {"count": 2, "shortest_Å": 2.08, "mean_Å": 2.15}, "Ta": {"count": 7, "shortest_Å": 2.61, "mean_Å": 2.89}}, "charge_e": -0.58, "volume_Å³": 21.6, "moment_μB": 0.0}, "host_atoms_displaced_over_1_Å_at_the_start": {"N": 4, "Ta": 1}, "rise_in_the_cell's_pressure_on_insertion_GPa": 2.61, "estimated_change_at_a_relaxed_volume_eV": {"solution_energy": -0.09, "barrier": 0.08}, "at_the_top": {"neighbours": {"Al": {"count": 1, "shortest_Å": 2.68, "mean_Å": 2.68}, "N": {"count": 2, "shortest_Å": 2.01, "mean_Å": 2.08}, "Ta": {"count": 8, "shortest_Å": 2.66, "mean_Å": 3.05}}, "charge_e": 0.07, "volume_Å³": 19.8, "moment_μB": 0.0, "atoms_near": "N -0.04 -1.95 0.46; N -2.08 0.40 0.39; Ta 1.94 -1.07 1.49; Al 0.71 -0.65 -2.50; Ta -1.99 0.18 -1.81; Ta 1.00 2.12 -1.74; Ta -2.40 -1.60 1.00; Ta 2.41 1.77 0.79; Ta -0.53 -2.74 -1.34; N -1.11 2.03 -2.22; Ta 2.97 -0.17 -1.31; N 1.91 0.78 2.60; Al -1.66 2.87 -0.59; N 0.19 3.37 0.03; N 2.85 -2.07 -0.05; N 0.78 -1.96 2.87; Ta -2.57 0.95 2.32"}, "moving_most_across_the_top": "N, 3.9 Å from the guest", "at_the_end": {"neighbours": {"Al": {"count": 1, "shortest_Å": 3.28, "mean_Å": 3.28}, "N": {"count": 3, "shortest_Å": 2.08, "mean_Å": 2.34}, "Ta": {"count": 7, "shortest_Å": 2.43, "mean_Å": 2.9}}, "charge_e": 0.19, "volume_Å³": 19.1, "moment_μB": 0.0}, "jump_Å": 2.13, "neighbours_left_behind": 6, "other_atoms_that_moved_over_1_Å": ["N 1.0"], "band": [[0.0, 0.0], [0.5, 0.75], [1.0, 0.18], [1.1, 0.29], [1.2, 0.9], [1.2, 0.2], [1.5, 0.1], [1.6, 0.24], [1.6, 0.29], [1.6, 0.39], [2.1, 0.1]], "other_bands'_tops_eV": ["1.09 (unfinished)", "1.18 (unfinished)", "1.48 (unfinished)", "1.88 (unfinished)", "4.47 (unfinished)"], "moved_with_spin": false, "rise_in_the_cell's_pressure_from_start_to_top_GPa": -1.32}, "notes_on_the_results": {"doubts": ["The motion across the top is chiefly that of other atoms, so the barrier of the hopping atom's own step may differ."]}}, {"cell": 2, "took_the_site_of_a_host_atom": "Ta", "solution_energy_eV": {"r²SCAN": 1.8, "PBEsol": 1.52, "RPBE": 1.8}, "barrier_eV": {"r²SCAN": 2.24, "PBEsol": 1.99, "RPBE": 1.93}, "top_over_the_element_eV": {"r²SCAN": 4.04, "PBEsol": 3.51, "RPBE": 3.72}, "end_over_start_eV": {"r²SCAN": 1.69, "PBEsol": 1.66, "RPBE": 1.33}, "log10_of_the_hop's_rate_per_s": {"100 °C": {"r²SCAN": -17.3, "PBEsol": -14.0, "RPBE": -13.1, "spread": 4.2}, "400 °C": {"r²SCAN": -3.6, "PBEsol": -1.8, "RPBE": -1.3, "spread": 2.3}}, "in_r²SCAN": {"start's_distance_from_the_void_Å": 2.9, "at_the_start": {"neighbours": {"N": {"count": 5, "shortest_Å": 2.04, "mean_Å": 2.15}, "Ta": {"count": 10, "shortest_Å": 2.78, "mean_Å": 3.24}}, "charge_e": 1.5, "volume_Å³": 13.9, "moment_μB": 0.0, "atoms_near": "N -1.14 1.68 0.07; N 1.28 0.46 -1.53; N 1.92 -0.57 0.90; N -0.15 -2.20 -0.28; N -1.75 -0.10 -1.40; Ta 0.66 -0.38 2.67; Ta -2.73 0.23 0.52; Ta -1.41 -2.23 1.58; Ta -2.00 -2.16 -1.11; Ta 3.11 -0.16 -0.67; Ta 1.47 -2.68 0.99; Ta -1.13 2.28 2.02; Ta -2.60 1.88 -1.56"}, "host_atoms_displaced_over_1_Å_at_the_start": {"Al": 1, "Ta": 1}, "rise_in_the_cell's_pressure_on_insertion_GPa": 0.65, "estimated_change_at_a_relaxed_volume_eV": {"solution_energy": 0.0, "barrier": -0.01}, "at_the_top": {"neighbours": {"Al": {"count": 1, "shortest_Å": 2.87, "mean_Å": 2.87}, "N": {"count": 5, "shortest_Å": 1.93, "mean_Å": 2.18}, "Ta": {"count": 7, "shortest_Å": 2.75, "mean_Å": 3.17}}, "charge_e": 1.62, "volume_Å³": 14.0, "moment_μB": 0.0, "atoms_near": "N 1.84 0.55 -0.21; N -0.66 1.45 1.23; N -2.10 -0.27 -0.32; N 0.23 -0.09 -2.20; N 0.25 -2.38 0.97; Ta -1.64 -2.20 0.10; Ta -2.10 1.83 -0.34; Al -1.64 -0.54 -2.30; Ta -2.21 0.09 1.85; N 0.51 3.07 -0.97; Ta 2.38 -0.19 -2.24; N 2.34 -0.62 2.27; Ta -0.33 2.10 -2.56; N -1.52 -2.35 -1.95; Ta 2.42 2.42 -0.84; Ta 3.52 -0.24 0.71"}, "moving_most_across_the_top": "the guest", "at_the_end": {"neighbours": {"Al": {"count": 1, "shortest_Å": 2.86, "mean_Å": 2.86}, "N": {"count": 5, "shortest_Å": 1.93, "mean_Å": 2.05}, "Ta": {"count": 7, "shortest_Å": 2.73, "mean_Å": 3.14}}, "charge_e": 1.83, "volume_Å³": 13.1, "moment_μB": 0.0}, "jump_Å": 2.11, "neighbours_left_behind": 7, "other_atoms_that_moved_over_1_Å": [], "band": [[0.0, 0.0], [0.2, 0.31], [0.7, 1.28], [1.3, 2.15], [1.6, 2.03], [1.8, 1.87], [1.9, 1.89], [2.1, 1.65]], "other_bands'_tops_eV": ["2.15", "2.69 (unfinished)", "2.94 (unfinished)", "3.49 (unfinished)"], "moved_with_spin": false, "rise_in_the_cell's_pressure_from_start_to_top_GPa": 0.57}}, {"cell": 3, "solution_energy_eV": {"r²SCAN": 2.35, "PBEsol": 1.87, "RPBE": 2.35}, "barrier_eV": {"r²SCAN": 1.46, "PBEsol": 1.67, "RPBE": 1.3}, "top_over_the_element_eV": {"r²SCAN": 3.81, "PBEsol": 3.54, "RPBE": 3.64}, "end_over_start_eV": {"r²SCAN": 1.35, "PBEsol": 1.55, "RPBE": 1.22}, "log10_of_the_hop's_rate_per_s": {"100 °C": {"r²SCAN": -6.8, "PBEsol": -9.7, "RPBE": -4.6, "spread": 5.1}, "400 °C": {"r²SCAN": 2.2, "PBEsol": 0.7, "RPBE": 3.4, "spread": 2.7}}, "in_r²SCAN": {"start's_distance_from_the_void_Å": 0.4, "at_the_start": {"neighbours": {"Al": {"count": 1, "shortest_Å": 2.74, "mean_Å": 2.74}, "N": {"count": 5, "shortest_Å": 2.07, "mean_Å": 2.22}, "Ta": {"count": 9, "shortest_Å": 2.64, "mean_Å": 3.06}}, "charge_e": 0.97, "volume_Å³": 14.7, "moment_μB": 0.0, "atoms_near": "N 1.05 1.26 1.26; N 0.61 0.91 -1.76; N 0.31 -1.62 1.36; N -1.36 1.78 -0.42; N -0.67 -1.74 -1.69; Ta 2.38 1.01 -0.55; Al -0.21 -2.73 -0.01; Ta -1.41 0.69 -2.31; Ta -2.75 0.58 0.44; Ta 1.91 -0.48 2.28; Ta -1.07 -0.94 2.75; Ta 0.30 2.94 -0.92; Ta 1.01 -0.92 -2.82; N -3.00 -0.43 -1.26; Ta 3.00 -1.47 -0.69; Ta -0.34 2.04 2.87"}, "host_atoms_displaced_over_1_Å_at_the_start": {}, "rise_in_the_cell's_pressure_on_insertion_GPa": 1.02, "estimated_change_at_a_relaxed_volume_eV": {"solution_energy": -0.02, "barrier": -0.03}, "at_the_top": {"neighbours": {"Al": {"count": 1, "shortest_Å": 2.55, "mean_Å": 2.55}, "N": {"count": 3, "shortest_Å": 2.12, "mean_Å": 2.37}, "Ta": {"count": 8, "shortest_Å": 2.59, "mean_Å": 3.0}}, "charge_e": 0.11, "volume_Å³": 17.5, "moment_μB": 0.0}, "moving_most_across_the_top": "the guest", "at_the_end": {"neighbours": {"Al": {"count": 1, "shortest_Å": 2.47, "mean_Å": 2.47}, "N": {"count": 3, "shortest_Å": 2.11, "mean_Å": 2.22}, "Ta": {"count": 8, "shortest_Å": 2.57, "mean_Å": 3.02}}, "charge_e": 0.25, "volume_Å³": 17.2, "moment_μB": 0.0}, "jump_Å": 2.3, "neighbours_left_behind": 8, "other_atoms_that_moved_over_1_Å": ["Al 1.0"], "band": [[0.0, 0.0], [0.2, 0.15], [0.7, 0.19], [0.8, 0.32], [0.9, 0.9], [1.0, 1.15], [0.9, 1.09], [1.4, 1.41], [1.8, 1.4], [2.2, 1.55], [2.3, 1.44]], "other_bands'_tops_eV": ["1.64", "1.83 (unfinished)", "2.11 (unfinished)", "2.40 (unfinished)"], "moved_with_spin": false, "rise_in_the_cell's_pressure_from_start_to_top_GPa": 0.57}}, {"cell": 3, "solution_energy_eV": {"r²SCAN": 2.39, "PBEsol": 1.94, "RPBE": 2.28}, "barrier_eV": {"r²SCAN": 0.88, "PBEsol": 0.58, "RPBE": 0.76}, "top_over_the_element_eV": {"r²SCAN": 3.28, "PBEsol": 2.52, "RPBE": 3.03}, "end_over_start_eV": {"r²SCAN": 0.44, "PBEsol": 0.6, "RPBE": 0.54}, "log10_of_the_hop's_rate_per_s": {"100 °C": {"r²SCAN": 0.9, "PBEsol": 5.0, "RPBE": 2.7, "spread": 4.1}, "400 °C": {"r²SCAN": 6.5, "PBEsol": 8.8, "RPBE": 7.5, "spread": 2.3}}, "in_r²SCAN": {"start's_distance_from_the_void_Å": 0.3, "at_the_start": {"neighbours": {"Al": {"count": 2, "shortest_Å": 2.57, "mean_Å": 2.65}, "N": {"count": 4, "shortest_Å": 2.14, "mean_Å": 2.21}, "Ta": {"count": 7, "shortest_Å": 2.61, "mean_Å": 2.92}}, "charge_e": null, "moment_μB": 0.0, "atoms_near": "N -0.28 0.48 -2.07; N 0.44 -0.31 2.14; N 2.09 -0.81 -0.11; N -1.47 1.70 0.03; Al -1.63 -1.95 -0.39; Ta 2.07 0.85 1.35; Al -2.12 0.75 -1.54; Ta 1.98 0.36 -1.85; Ta 1.28 -2.08 1.35; Ta 0.11 2.61 -1.39; Ta -1.65 -1.09 2.31; Ta -0.41 2.52 1.70; Ta -0.35 -1.55 -2.84; N -0.70 -2.83 1.70; N -2.89 -0.90 -1.55; N 2.94 1.78 -0.43; N -1.69 1.26 2.79; Al -2.96 1.41 1.38"}, "host_atoms_displaced_over_1_Å_at_the_start": {"Al": 1}, "rise_in_the_cell's_pressure_on_insertion_GPa": 1.78, "estimated_change_at_a_relaxed_volume_eV": {"solution_energy": -0.06, "barrier": 0.04}, "at_the_top": {"neighbours": {"Al": {"count": 3, "shortest_Å": 2.68, "mean_Å": 2.86}, "N": {"count": 4, "shortest_Å": 2.11, "mean_Å": 2.3}, "Ta": {"count": 7, "shortest_Å": 2.58, "mean_Å": 3.01}}, "charge_e": null, "moment_μB": 0.0, "atoms_near": "N -0.20 1.05 -1.82; N 0.44 0.42 2.10; N 2.34 -0.05 -0.05; Ta 1.57 -1.33 1.55; N -0.59 -1.94 1.59; Al -2.01 -1.56 -0.85; Ta 1.97 1.06 -1.76; Ta -1.64 -0.31 2.34; Al -2.04 1.55 -1.36; Ta 2.02 1.63 1.32; Al 0.17 -2.99 -0.32; Ta -0.19 -0.94 -2.87; N -1.51 2.64 0.14; Ta 2.52 -1.87 -1.09; N -3.13 0.06 -1.47; Ta 0.11 3.32 -1.26"}, "moving_most_across_the_top": "the guest", "at_the_end": {"neighbours": {"Al": {"count": 3, "shortest_Å": 2.57, "mean_Å": 2.8}, "N": {"count": 3, "shortest_Å": 2.18, "mean_Å": 2.25}, "Ta": {"count": 6, "shortest_Å": 2.65, "mean_Å": 3.01}}, "charge_e": null, "moment_μB": 0.0}, "jump_Å": 2.25, "neighbours_left_behind": 8, "other_atoms_that_moved_over_1_Å": ["Al 2.1"], "band": [[0.0, 0.0], [0.2, 0.31], [0.8, 0.81], [1.2, 0.69], [1.4, 0.68], [1.7, -0.06], [1.7, 0.18], [1.8, 0.24], [2.2, 0.24], [2.2, 0.37], [2.2, 0.38]], "band's_warnings": ["neb_end_point"], "other_bands'_tops_eV": ["0.92", "0.92", "2.73 (unfinished)", "3.43 (unfinished)", "3.47 (unfinished)"], "moved_with_spin": false, "rise_in_the_cell's_pressure_from_start_to_top_GPa": -0.68}}], "run_times": ["a search for paths on the learned potential PET-MAD-S 1.6 (113 atoms): 6,367 s on 16 vCPUs (AMD EPYC).", "r²SCAN relaxations and elastic bands in our DFT code, for a guest in a void, 18 runs (113 atoms): 50 to 172 s each on one H100.", "searches for saddles and their ends with a learned potential, and not DFT, 8 runs (113 atoms): 97 to 220 s each on one shared H100.", "a search for paths on the learned potential PET-MAD-S 1.6, 3 runs (113 atoms): 1,407 to 1,765 s each on 4 vCPUs (AMD EPYC, Intel Xeon).", "searches for lower electronic states, and single points in r²SCAN, PBEsol and RPBE, in our DFT code, 6 runs (113 atoms): 108 to 124 s each on one H100.", "r²SCAN relaxation of an element's crystal in our DFT code (1 atoms): 9 s on 8 vCPUs (AMD EPYC).", "PBEsol relaxation of an element's crystal in our DFT code (1 atoms): 7 s on 8 vCPUs (AMD EPYC).", "RPBE relaxation of an element's crystal in our DFT code (1 atoms): 8 s on 8 vCPUs (AMD EPYC).", "searches for lower electronic states, and single points in r²SCAN, PBEsol and RPBE, in our DFT code, 3 runs (112 atoms): 40 to 44 s each on one H200."]}